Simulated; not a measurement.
{"step": "Al(C2H5)3* → Al(C2H5)2* + C2H5*", "face": "D0₂₃-ZrAl₃(110)", "about": "Part of a network of reactions for the thermal atomic layer deposition of ZrAl3 on itself. The slab was cut from the crystal at rev-vdW-DF2's lattice (a = 4.007, c = 17.296 Å), and is 8.6 Å thick, with its lowest 57% of atoms held and Al outermost. In rev-vdW-DF2 it had the lowest surface energy of 26 endings of 5 low-index faces that aren't polar, each in its smallest cell, at chemical potentials midway between those of the film's equilibria with its two neighbouring solids. In rev-vdW-DF2's tests of this slab with Cl, CO and an adatom, a finer k-mesh than the energies' moved an energy of adsorption by up to 0.03 eV (1.9%), a wider cell (where the site was the same) by 0.01 eV (0.7%), and more held layers by 0.05 eV (3.6%), where the percentages are of those energies' mean size. The film is taken to be this form of the crystal, though it may grow in another, or be amorphous.", "method": "Plane-wave PAW DFT in our DFT code. rev-vdW-DF2 made the structures and vibrations, from starts that learned potentials proposed, and r²SCAN+rVV10, optB88-vdW and RPBE are single points on those structures. optB88-vdW is close kin to rev-vdW-DF2, so their agreement shows little, and RPBE has no dispersion, so it binds large fragments too weakly. A star marks what is adsorbed. Each fragment is alone in its cell on a clean face, where a film that grows is crowded and rough. Energies are electronic, with no zero-point energy unless they say so. The slab is Al66Zr18, with its lowest 48 atoms held, in a cell of 1.47 nm² by 27.5 Å, with a dipole correction. Its k-mesh is 2×2 shifted for structures and 3×3 shifted for energies, which are extrapolated from a Gaussian smearing of 0.2 eV. Each energy had a search for lower electronic states. rev-vdW-DF2's also tested for a magnet, and the other methods have spin only where it found one. Wavenumbers are with the slab held still, so by the reduced mass the stretch of a bond to one of its atoms is too low, by up to about half where that atom is much the lighter. Reactants and products are each at their lowest found, and apart, from runs that aren't among those timed here. For a metal complex that any cycle doses, a whole silane, H2, O2, O3 and N2O, that is only among the forms in which it lands from the gas. Free molecules and solids were relaxed in rev-vdW-DF2 too, in cells and meshes of their own, and each method has one cutoff for them and the slab. Atoms count as bonded within 1.22 times the sum of their covalent radii plus 0.1 Å, and hollows of different stacking aren't told apart.", "search": "The learned potential PET-MAD began 18 scans and 40 guesses with the bonds half made, and refined the lowest, which it also tried at 24 other places. Another learned potential climbed from 32 copies of the lowest tops. DFT tried 1 of the lowest paths, and a lower one may exist. Moves between sites and conformers are taken to be faster than the step. One calculator jumped between all these structures, which is the likely cause of any warning on its trajectory's energy.", "known_errors": ["Against 15 barriers of small molecules on Ru, Rh, Ir and NiAl, derived from measurements (three are those of functionals that match molecular beams, one of them RPBE), the mean absolute error was 0.41 eV (46% of the mean size) in rev-vdW-DF2, 0.50 (55%) in r²SCAN+rVV10, 0.35 (39%) in optB88-vdW and 0.16 (18%) in RPBE. On average rev-vdW-DF2 put the 7 from the gas 0.56 eV (77%) too low, the 5 splittings on the surface 0.29 eV (31%) too low and the 3 recombinations 0.28 eV (22%) too high. In rev-vdW-DF2, 29 differences between them of over 0.2 eV (0.87 on average) were 58% off, and 86% had the right sign. So rev-vdW-DF2 missed our pass mark (0.2 eV and 25%, with differences under 50% off and 85% right in sign). RPBE met it. Trends between faces are barely tested. No measured case had a halogen, a precursor or a large ligand, or was on Mo or a silicide.", "In all 26 whole reactions that were checked against tabulated enthalpies (of metal halides, carbonyls and RuO₄), all four methods put the way from the gaseous precursor to the film too far uphill, by a mean 1.6 to 1.9 eV a molecule (47% to 57% of the mean size). Their spread doesn't show this error, and how it's shared among the steps is unknown.", "A random 162 steps were searched again on PET-MAD alone, about three times as hard and from another seed. In rev-vdW-DF2 its top was over 0.1 eV lower (about 14% of a typical barrier) in 24, and that much higher in 11. Only 10 of the lower ones were converged saddles that lead to the products, and those were at most 0.5 eV lower.", "As a test of the program alone, VASP made r²SCAN+rVV10 single points on the same structures for 1099 steps of smaller fragments without spin. Its barriers differed from our DFT code's by a mean 0.004 eV (0.6% of their mean size), and by at most 0.03."], "outcome": "The top is a saddle that was converged on DFT's forces, with a negative curvature along its mode. DFT relaxations from its two sides gave the structures before and after it. Those could stop at 0.05 eV/Å, so either may be a shelf and no true minimum. The saddle's mode hardly changes the reacting Al–C distance, so it's mainly another motion, such as a turn, a slide or an approach to the slab.", "top_above_the_reactants_eV": {"rev-vdW-DF2": 0.05, "r²SCAN+rVV10": 0.02, "optB88-vdW": 0.04, "RPBE": 0.06, "range": "0.04 eV, of values near zero (0.03 eV without RPBE)"}, "top_above_the_free_molecule_eV": {"rev-vdW-DF2": -1.32, "r²SCAN+rVV10": -1.52, "optB88-vdW": -1.3, "RPBE": 0.02, "range": "1.54 eV, 148% of their mean size (0.22 eV without RPBE)", "signs": "too near zero to tell"}, "rates": {"about": "By transition-state theory, at kT/h over the highest in free energy of the top and the two sides, with no tunnelling, diffusion or count of equivalent paths. Where two fragments meet, a constant is per site, and is to be multiplied by both coverages. The adsorbate's atoms vibrate harmonically on a rigid slab, with imaginary modes and those under 50 cm⁻¹ raised to that, which understates the entropy of what is loosely bound.", "°C": [200, 300, 400], "forward": {"rev-vdW-DF2_zero_point_change_to_the_top_eV": -0.01, "rev-vdW-DF2_prefactor_over_the_top_at_300_°C_per_s": "4.9e+12", "log10_rate_constant_per_s": {"rev-vdW-DF2": [12.2, 12.3, 12.4], "r²SCAN+rVV10": [12.6, 12.6, 12.6], "optB88-vdW": [12.4, 12.4, 12.5], "RPBE": [12.2, 12.3, 12.4], "range": [0.4, 0.3, 0.2], "range_without_RPBE": [0.4, 0.3, 0.2]}}, "from_the_gas": {"about": "Of an ideal gas that is trapped at every collision, and then either leaves or takes this step, on 15 sites a nm².", "collisions_per_site_and_s_at_10_Pa": [7600.0, 6900.0, 6300.0], "log10_chance_per_collision": {"rev-vdW-DF2": [0.0, 0.0, 0.0], "r²SCAN+rVV10": [0.0, 0.0, 0.0], "optB88-vdW": [0.0, 0.0, 0.0], "RPBE": [-6.9, -6.7, -6.5], "range": [6.9, 6.7, 6.5], "range_without_RPBE": [0.0, 0.0, 0.0]}}}, "in_rev-vdW-DF2": {"apart": {"Al(C2H5)3*": "Al to 2 Al and 1 Zr; C to 1 Al (×2)", "C2H5*": "C to 1 Al"}, "along_the_path": {"before": {"eV_against_the_top_on_the_structures_mesh": -0.07, "parting_Al1–C16_Å": 2.22, "bonded": "Al to 2 Al and 1 Zr; C to 1 Al (×2)"}, "top": {"eV_against_the_top_on_the_structures_mesh": 0.0, "parting_Al1–C16_Å": 2.21, "bonded": "Al to 2 Al and 1 Zr; C to 1 Al (×2)"}, "after": {"eV_against_the_top_on_the_structures_mesh": -0.34, "parting_Al1–C16_Å": 3.27, "bonded": "Al to 4 Al and 1 Zr; C to 1 Al (×2)"}}, "at_the_top": {"bonds_to_the_slab_Å": {"Al1–Al(s)": [2.6, 2.62], "Al1–Zr(s)": [3.1], "C9–Al(s)": [2.28], "C16–Al(s)": [2.25]}, "own_bonds_Å": {"Al1–C2": 2.0, "C2–C5": 1.54, "Al1–C9": 2.19, "C9–C12": 1.54, "Al1–C16": 2.21, "C16–C19": 1.54}, "bader_charge_e": -0.97, "bader_charges_e": {"Al1": 1.46, "C2": -0.64, "C5": 0.02, "C9": -0.81, "C12": 0.01, "C16": -0.81, "C19": 0.01}, "work_function_eV": {"clean": 4.21, "with_it": 3.79}, "d_band_centre_of_the_bonded_atoms_when_clean_eV": 1.24, "largest_move_of_a_slab_atom_Å": 0.13, "wavenumbers_cm-1": "153i 41 64 67 84 108 110 130 143 147 158 165 180 200 240 261 286 313 365 378 432 483 572 600 875 898 926 949 961 973 974 980 991 1124 1143 1175 1180 1183 1195 1356 1360 1361 1368 1384 1403 1422 1432 1443 1443 1445 1447 2808 2848 2851 2905 2911 2911 2916 2931 2942 2960 2964 2964 3001 3008 3011", "structure_Å": "Al1 0.00 0.00 1.61; C2 0.94 -1.15 2.94; H3 0.59 -0.84 3.94; H4 0.52 -2.16 2.79; C5 2.48 -1.23 2.93; H6 2.95 -0.66 2.10; H7 2.92 -0.80 3.84; H8 2.85 -2.26 2.84; C9 0.28 2.05 2.33; H10 -0.38 1.77 3.18; H11 -0.16 3.04 2.08; C12 1.72 2.24 2.84; H13 2.01 1.41 3.50; H14 2.45 2.27 2.02; H15 1.83 3.17 3.42; C16 -2.09 -0.22 2.30; H17 -3.06 0.27 2.03; H18 -1.78 0.44 3.13; C19 -2.37 -1.64 2.83; H20 -1.63 -1.92 3.60; H21 -3.37 -1.72 3.29; H22 -2.30 -2.41 2.04; Zr(s) 0.41 -0.36 -1.44; Al(s) -0.07 2.12 0.08; Al(s) -2.10 0.08 0.07"}}, "notes": ["Al(C2H5)2* has no energy, as it relaxed to Al(C2H5)* + C2H5*.", "Past the top further bonds part, to give Al(C2H5)* + 2 C2H5*, so the path doesn't end at the equation's products, and any backward rate follows only from detailed balance."], "doubts": ["Some of these results are doubtful; see the notes after them."], "notes_on_the_results": {"doubts": ["On PET-MAD the molecule broke as it landed in 29 of 112 tries, so it probably also has a faster way to split than this one."]}, "run_times": ["a search for a fragment's poses with the learned potential PET-MAD (106 atoms): 1,689 s on 16 vCPUs (AMD EPYC).", "a search for a step's saddles with the learned potential PET-MAD (106 atoms): 935 s on 16 vCPUs (AMD EPYC).", "rev-vdW-DF2 search for a saddle and its ends in our DFT code, with the learned potential PET-MAD choosing the steps, 2 runs (106 atoms): 557 to 3,237 s each on 16 vCPUs (AMD EPYC, Intel Xeon).", "rev-vdW-DF2 relaxation of a slab in our DFT code (84 atoms): 34 s on 16 vCPUs (Intel Xeon).", "rev-vdW-DF2 single point on a slab in our DFT code, with a search for lower electronic states, 3 runs (84 to 106 atoms): 20 to 343 s each on 16 vCPUs (AMD EPYC).", "r²SCAN+rVV10 single point on a slab in our DFT code, with a search for lower electronic states, 2 runs (84 to 106 atoms): 112 to 225 s each on 16 vCPUs (AMD EPYC).", "optB88-vdW single point on a slab in our DFT code, with a search for lower electronic states, 2 runs (84 to 106 atoms): 71 to 162 s each on 16 vCPUs (AMD EPYC, Intel Xeon).", "RPBE single point on a slab in our DFT code, with a search for lower electronic states, 2 runs (84 to 106 atoms): 30 to 36 s each on 16 vCPUs (AMD EPYC).", "searches for saddles and their ends with a learned potential, and not DFT (106 atoms): 39 s on one shared H100.", "rev-vdW-DF2 force constants of an adsorbate by finite differences in our DFT code, 4 runs (106 atoms): 507 to 982 s each on 16 vCPUs (AMD EPYC, Intel Xeon)."]}